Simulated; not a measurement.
{"formula": "YW3B4", "space_group": "Pmm2", "property": "plasma frequency and Fermi velocity", "method": {"name": "r²SCAN", "program": "The DFT code and BoltzTraP2 26.3.1", "known_error": "In our tests on 28 metals, its plasma frequencies missed the measured ones by 13% in the median and were mostly too high, most of all in the magnets Fe and FeSn, at 1.7 and 2.6 times the measured."}, "notes": ["BoltzTraP2 interpolated the bands from 924 irreducible k-points. The sums over the Fermi surface are at 300 K, without spin–orbit coupling. The plasma frequency is Drude's, unscreened. All electrons are taken to have one mean free path λ, which isn't calculated. Correlations that make electrons heavier are left out."], "structure": {"cell": {"a": 3.107, "b": 3.209, "c": 9.44}, "sites": [["Y", "1a", 0, 0, 0], ["W", "1b", 0, 0.5, 0.4984], ["W", "1c", 0.5, 0, 0.3131], ["W", "1d", 0.5, 0.5, 0.7514], ["B", "1a", 0, 0, 0.6887], ["B", "1b", 0, 0.5, 0.233], ["B", "1c", 0.5, 0, 0.5764], ["B", "1d", 0.5, 0.5, 0.1471]], "relaxed_in": "r²SCAN", "starting_structure": "a calculated one from the Materials Project"}, "values": {"plasma_frequency_eV": 3.11, "rms_fermi_velocity_1e5_m_per_s": 3.66, "resistivity_times_mean_free_path_1e-16_ohm_m2": 20.7, "lowest_plasma_frequency_eV": 2.58, "highest_plasma_frequency_eV": 3.56, "resistivity_times_mean_free_path_along_best_axis_1e-16_ohm_m2": 15.7, "resistivity_times_mean_free_path_along_worst_axis_1e-16_ohm_m2": 30.7}, "ground_state": {"method": "r²SCAN", "program": "dft", "energy_above_hull_meV_per_atom": 94, "magnetic_order": "none"}, "notes_on_the_results": {"notes": ["The plasma frequency is 3.56 eV along b, 3.10 along a and 2.58 along c, with a root mean square of 3.11. On their own k-mesh, these sums have 0.32 states per eV and atom at the Fermi level.", "The resistivity times λ is 15.7 × 10⁻¹⁶ Ω m² along b, 20.6 along a and 30.7 along c, with a harmonic mean of 20.7."]}, "run_times": {"this_property": ["r²SCAN single point with band energies (8 atoms, 480 k-points, bands at 150 k-points): 22 s on 4 vCPUs (AMD EPYC).", "r²SCAN single point with band energies, 4 runs (8 atoms, 480 k-points): from 9 s (bands at 360 k-points) to 14 s (bands at 924 k-points) on 16 vCPUs (AMD EPYC), summing to 43 s.", "BoltzTraP2, band interpolation and Boltzmann transport, 3 runs (8 atoms, 6 bands): from 4 s (150 irreducible k-points) to 6 s (924 irreducible k-points) on 4 vCPUs (AMD EPYC), summing to 15 s.", "Together these used 14 vCPU-minutes."]}}